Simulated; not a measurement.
{"material": "amorphous Ge₁₁Te₈₉", "nominal_atomic_percent": {"Ge": 11.0, "Te": 89.0}, "how_its_cells_were_made": "A learned potential (a NEP) cooled 6 melts of about 100 atoms (starting temperature 1200 K) at 0.7 K/ps, under 0.3 GPa, and another, PET-MAD, annealed them. VASP, in r²SCAN+rVV10 without spin, then relaxed each glass's atoms and volume at 0 K. The melts were cooled under a load, which was chosen to bring six trial glasses near their measured densities. So fast a quench leaves more disorder than a real glass has, and the composition may really crystallise or unmix.", "cell": "Number 1 of 6. One cell's values scatter about the glass's.", "atoms_in_the_cell": {"Ge": 11, "Te": 89}, "structure": {"method": "A learned potential's quench, last relaxed in r²SCAN+rVV10 by our DFT code.", "cubic_cell_side_angstrom": 15.254, "positions_angstrom": {"Ge": [[5.37, 11.68, 8.23], [13.59, 2.87, 12.21], [3.28, 8.68, 15.0], [14.95, 11.15, 9.04], [0.27, 8.97, 12.15], [10.28, 12.4, 14.97], [0.34, 15.1, 14.63], [3.69, 13.01, 3.63], [2.03, 1.75, 14.51], [6.89, 12.11, 1.67], [6.78, 12.3, 5.35]], "Te": [[0.29, 3.78, 14.31], [12.23, 5.21, 1.08], [8.99, 5.58, 4.38], [1.01, 4.97, 4.02], [14.31, 2.48, 6.69], [11.26, 3.13, 10.59], [1.09, 13.91, 6.54], [1.19, 2.08, 8.52], [2.38, 5.08, 7.41], [11.83, 7.75, 9.85], [9.96, 14.45, 9.14], [15.17, 0.8, 10.7], [8.31, 8.31, 4.64], [13.05, 9.61, 6.25], [10.76, 8.48, 7.36], [13.17, 14.46, 9.7], [3.71, 5.78, 9.64], [8.96, 6.21, 9.05], [7.67, 6.13, 11.51], [13.78, 6.99, 12.46], [3.51, 7.93, 2.17], [1.9, 12.53, 8.93], [14.23, 3.09, 1.43], [11.16, 0.68, 7.14], [12.38, 11.28, 0.92], [8.43, 10.54, 14.83], [13.12, 0.25, 13.78], [0.38, 14.12, 1.83], [7.36, 15.16, 8.41], [7.02, 5.77, 0.02], [3.01, 2.11, 1.92], [8.58, 1.17, 6.04], [13.67, 8.31, 3.07], [0.67, 7.58, 4.58], [6.97, 0.74, 11.6], [12.27, 3.18, 4.38], [5.79, 14.56, 1.84], [4.62, 1.78, 8.01], [9.04, 3.21, 14.2], [7.31, 4.76, 7.16], [10.72, 13.04, 12.48], [5.84, 3.81, 9.46], [4.88, 13.7, 6.53], [12.65, 12.86, 3.13], [5.4, 10.82, 3.64], [4.8, 10.74, 14.8], [9.9, 7.28, 1.03], [5.55, 2.3, 5.28], [15.06, 0.77, 4.52], [13.05, 4.95, 8.59], [11.18, 10.29, 11.09], [7.8, 11.05, 7.45], [6.66, 2.4, 2.46], [7.9, 12.68, 11.52], [8.3, 10.01, 10.58], [1.34, 11.89, 4.68], [9.59, 2.47, 3.39], [10.47, 8.8, 13.92], [6.46, 1.73, 14.29], [13.07, 12.15, 7.55], [6.12, 8.4, 12.0], [1.49, 13.41, 12.99], [11.95, 0.99, 0.92], [5.74, 7.77, 7.11], [3.58, 6.96, 13.09], [3.84, 14.2, 14.38], [5.03, 4.26, 13.93], [10.23, 9.41, 2.91], [14.25, 7.37, 0.51], [9.44, 14.67, 0.64], [14.16, 11.19, 11.58], [6.23, 5.2, 2.63], [9.95, 1.27, 12.37], [2.21, 8.87, 10.33], [2.64, 12.32, 1.12], [2.65, 1.56, 4.69], [0.16, 8.69, 8.37], [14.91, 5.07, 10.74], [2.82, 5.16, 1.78], [4.16, 15.24, 11.39], [3.99, 6.48, 5.48], [10.54, 11.99, 4.79], [3.76, 9.79, 7.44], [11.63, 5.58, 5.74], [0.8, 9.63, 14.69], [5.05, 12.1, 10.77], [11.6, 4.58, 13.52], [8.39, 13.52, 3.61], [2.78, 2.38, 12.01]]}}, "density": {"method": "The volume that VASP's r²SCAN+rVV10 gave after the learned potential's quench.", "known_error": "It was about 4% under the measured density in 32 chalcogenide glasses and films.", "g_per_cm3": 5.69}, "thermal_conductivity": {"method": "Calculated by the harmonic theory of Allen and Feldman, in r²SCAN+rVV10 without spin, by our plane-wave PAW DFT code. That relaxed the cell's atoms again at its volume, to 0.003 eV/Å, and found its force constants by perturbation theory, at 300 eV and Γ. They were interpolated to 4×4×4 wavevectors. The long-ranged forces of the Born charges are left out in this cell, where the filled and empty levels at that k-point, which may be a defect's, lie within 0.5 eV, and the levels there are smeared by 0.05 eV. A mode's diffusivity sums its couplings to the others by the heat flux, and we gave that sum's delta function a Gaussian's standard deviation of 0.26 meV, which is four spacings of the lower half of the modes. The modes have Bose–Einstein statistics, and the structure is frozen at every temperature. Anharmonicity, the long free paths of sound waves, any electrons' heat and a film's interfaces are left out.", "known_error": "It usually reads low, and it failed its check on changes. For about 35 chalcogenide glasses and films at room temperature, it gave a median of about 0.75 of the measured value, and 0.6 to 1.15 for eight in ten. Most bulk selenides read about 0.7, as did Ge₂Sb₂Te₅, the best-measured film, while one laboratory's films and two Te-rich glasses mostly read high. It followed the changes among bulk Ge–Ga–Se glasses, but among like tellurides it did worse than assuming none. Other temperatures are unchecked, and many such glasses soften or crystallise below 600 K.", "cautions": ["Some of these results are doubtful; see the notes after them."], "at_300_k_w_per_m_k": 0.142, "along_x_y_and_z_at_300_k_w_per_m_k": [0.151, 0.138, 0.138], "by_temperature_w_per_m_k": {"100 K": 0.135, "150 K": 0.139, "200 K": 0.141, "250 K": 0.142, "300 K": 0.142, "400 K": 0.143, "500 K": 0.143, "600 K": 0.143}, "notes_on_the_results": {"cautions": ["In this cell, some interpolated modes away from Γ are imaginary, and are left out."]}}, "run_times": ["r²SCAN+rVV10 relaxation, perturbation theory and Allen–Feldman sums in our DFT code (100 atoms): 3,810 s on 16 vCPUs (AMD EPYC)."]}